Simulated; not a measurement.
{"formula": "K4Nb6O17", "space_group": "Pnma", "property": "a calculation that gave no result", "of": "the gap and the moments in HISS, a hybrid with two range separations", "method": {"name": "a middle-range hybrid, starting from the crystal as relaxed in r²SCAN", "program": "dft", "in_general": "HISS has exact exchange only at middle range (Lucero et al., 2012). Spin–orbit coupling and zero-point motion are left out. Allowing for those, in our tests it usually beat HSE06 in main-group semiconductors above 1.5 eV (tetrahedral ones mostly within 0.3), copper and silver halides, and wide-gap ionic crystals, though there it stays too narrow. Narrower gaps were too wide, and transition-metal oxides' by up to 3 eV. The DFT code gives the levels and the moments, and our own scripts find the band edges among them."}, "notes": ["Its times may leave out other runs that it had begun."], "structure": {"cell": {"a": 33.088, "b": 7.829, "c": 6.496}, "sites": [["K", "4c", 0.0192, 0.25, 0.2214], ["K", "4c", 0.084, 0.25, 0.6629], ["K", "4c", 0.2174, 0.25, 0.3479], ["K", "4c", 0.281, 0.25, 0.8466], ["Nb", "4c", 0.4051, 0.25, 0.3574], ["Nb", "4c", 0.4514, 0.25, 0.8143], ["Nb", "8d", 0.1259, 0.0069, 0.2341], ["Nb", "8d", 0.1748, 0.0025, 0.7907], ["O", "4c", 0.0036, 0.25, 0.6286], ["O", "4c", 0.1199, 0.25, 0.211], ["O", "4c", 0.1694, 0.25, 0.7727], ["O", "4c", 0.3424, 0.25, 0.2813], ["O", "4c", 0.3805, 0.25, 0.6946], ["O", "4c", 0.4296, 0.25, 0.1056], ["O", "4c", 0.4545, 0.25, 0.5107], ["O", "8d", 0.068, 0.5118, 0.3057], ["O", "8d", 0.1087, 0.5125, 0.9091], ["O", "8d", 0.1488, 0.0033, 0.4937], ["O", "8d", 0.1793, 0.5018, 0.0889], ["O", "8d", 0.2255, 0.5238, 0.707]], "relaxed_in": "r²SCAN", "starting_structure": "a measured one from the Crystallography Open Database"}, "notes_on_the_results": {"notes": ["The run of HISS didn't finish."]}, "run_times": {"this_calculation": ["HISS single point with band energies, unfinished (108 atoms, 9 k-points, bands at 1 k-point): 10 h on 32 vCPUs (AMD EPYC)."]}}